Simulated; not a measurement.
{"formula": "PbV(OH)2F3", "space_group": "P-1", "property": "altermagnetism and spin splitting", "method": {"name": "r²SCAN+U+rVV10 (U = 1 eV on V)", "program": "dft", "known_error": "Its classing of a given order agreed with a second analysis for all 137 antiferromagnets in our tests, so it is as sure as the calculated order and structure."}, "notes": ["The values leave out spin–orbit coupling.", "The remaining notes are on the crystal's structure and ground state.", "In our tests on five chlorides and bromides, the gap in r²SCAN with a U was up to 1.5 eV too narrow. We have tested no fluoride, whose gap may be several eV too narrow.", "r²SCAN+U+rVV10 can choose the wrong magnetic order, or give one to a crystal that really has none."], "structure": {"cell": {"a": 5.132, "b": 6.24, "c": 6.988, "alpha": 74.61, "beta": 88.07, "gamma": 72.08}, "sites": [["Pb", "2i", 0.2063, 0.1839, 0.1877], ["V", "2i", 0.161, 0.3092, 0.6739], ["O", "2i", 0.1065, 0.6473, 0.5562], ["O", "2i", 0.1024, 0.6063, 0.1252], ["H", "2i", 0.2742, 0.6934, 0.5421], ["H", "2i", 0.2744, 0.6445, 0.1256], ["F", "2i", 0.2021, 0.9827, 0.7807], ["F", "2i", 0.4459, 0.278, 0.8739], ["F", "2i", 0.4427, 0.2375, 0.4889]], "relaxed_in": "r²SCAN+U+rVV10 (U = 1 eV on V)", "starting_structure": "a calculated one from the Open Quantum Materials Database"}, "values": {"is_altermagnet": false, "largest_spin_moment_within_a_sphere_μB": 1.51}, "ground_state": {"method": "r²SCAN+U+rVV10", "program": "dft", "energy_above_hull_meV_per_atom": 4, "magnetic_order": "antiferromagnetic"}, "notes_on_the_results": {"notes": ["In the calculated order, spins are opposed in all of the V–V pairs at 3.01 Å. The real crystal's pattern can be another.", "It isn't an altermagnet, since a translation takes one spin's atoms to the other's, which makes the two spins' bands the same at every k-point. None of the orders that were searched is one."]}}